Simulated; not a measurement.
{"material": "amorphous Ti₀.₇Ca₀.₃O₁.₇ on Si₃Ge", "family": "amorphous insulators on silicon, germanium and other cubic channels", "design": {"channel": "Si3Ge", "host": "Ti", "guest": "Ca", "share": 0.3, "nitrogen": 0}, "what": "one periodic stack of amorphous Ti₀.₇Ca₀.₃O₁.₇ and Si₃Ge(001), with two interfaces", "formula": "Ca13Ti31Ge24O91Si64", "method": "A stack is periodic, with two abrupt interfaces on Si₃Ge(001), and has no native oxide, interlayer, hydrogen or fixed charge. The insulator has just enough extra anions to take the electrons of the faces' cut bonds. The channel is an unstrained, ordered cell of eight atoms, and not a random alloy. The insulator was melted and quenched between the faces by the learned potential PET-MAD, with every mass set to 25 u, under restraints that keep the channel whole, its back bonds free of anions, the anions apart and the film unpolarised. Then r²SCAN relaxed it for up to about eight steps at one k-point, with the channel's inner planes held, and lined up the two sides by the potentials at their atoms. The insulator's edges are medians over 6 cells of the glass alone, which PET-MAD quenched and r²SCAN relaxed. They are from PBE0 with 1/ε∞ of exact exchange, in one snapshot of PET-MAD's zero-point and 300 K vibrations. The channel's edges are HSE06's at r²SCAN's lattice, with the valence edge raised as spin–orbit coupling raises r²SCAN's. The code is our DFT code, but for the channel's lattice and spin–orbit shift and the glass's ε∞, which are VASP's.", "check_against_measurements": {"summary": "This method failed its check, against internal photoemission from one group on 12 channels and photoemission from seven groups on silicon. Between channels, a change in the insulator's conduction edge over the channel's valence edge was 0.68 eV off (root mean square), where 0.5 was allowed and predicting no change gives 0.70. A change of insulator was 0.69 eV off for electrons, against 0.64, and 0.87 for holes, against 0.92. Without silica, both were about twice as far off as predicting no change. Against internal photoemission, the conduction edges of insulators other than silica lay 0.5 eV too low on silicon, on average, and 0.5 eV too high on germanium. Barriers for holes were 0.7 eV too high on average, and Al₂O₃'s and HfO₂'s on silicon 0.9 to 2.3 eV too high. Nine of the alloy channels weren't compared, SiGe among them. The channel's gap, which the barrier for electrons subtracts, is unchecked, as are the density, the permittivity and the bonds.", "properties": {}}, "caveats": ["The potential feels no long-range field, and it sets where the ions near the interface end up, and so the interface's dipole. Melting eight pairs again in r²SCAN moved their mean barriers by up to 0.7 eV, and the standard errors leave that out.", "A stack has a gap if r²SCAN gives it over 0.3 eV at its one k-point. The others are averaged in, and the mean is unsound if they are the majority.", "By our own rule, a cell is partly crystallised if its cations' strongest Bragg peak is over half a perfect crystal's. Glassy ones have 0.15 to 0.4 of it, and some lie between.", "The hybrid's gaps of these glasses can miss those of real films by about 2 eV either way. Silica's is 9.9 eV against a measured 8.9 (Afanas'ev and Stesmans, 2000)."], "against_photoemission": "This very pair wasn't compared. In the check's TiO₂ on Si, the barrier for holes is 1.13 eV above one group's measured value. This design may miss by another amount.", "this_stack": {"electron_barrier_ev": 0.978, "hole_barrier_ev": 3.209, "r2scan_gap_at_one_k_point_ev": 0.774}, "mean_of_all_stacks": {"electron_barrier_ev": 1.0, "hole_barrier_ev": 3.19, "percent_with_a_gap": 80.0}, "partly_crystallised": false, "strongest_bragg_peak_of_the_cations": 0.261, "mean_atom_of_the_channel_faces": {"bonds_to_insulator_anions": 1.938, "bonds_to_insulator_cations": 0.0, "bonds_along_the_face": 0.0, "share_with_under_four_bonds": 0.062}, "largest_force_left_ev_angstrom": 0.207, "quench_ps": 14.1, "structure_from_learned_potential": {"lattice_angstrom": [[10.99, 0.0, 0.0], [0.0, 10.99, 0.0], [0.0, 0.0, 31.505]], "sites_fractional": [["Si", 0.9864, 0.9862, 0.4362], ["Si", 0.2948, 0.2699, 0.4427], ["Si", 0.9749, 0.4757, 0.4231], ["Si", 0.2713, 0.7613, 0.4288], ["Si", 0.4702, 0.9774, 0.4395], ["Si", 0.7822, 0.2686, 0.442], ["Si", 0.4798, 0.4987, 0.445], ["Si", 0.78, 0.7837, 0.4397], ["Ge", 0.1403, 0.3649, 0.3957], ["Si", 0.3845, 0.1301, 0.3942], ["Ge", 0.1211, 0.8731, 0.392], ["Si", 0.3864, 0.6223, 0.391], ["Ge", 0.625, 0.3763, 0.4018], ["Si", 0.879, 0.1297, 0.394], ["Ge", 0.6254, 0.8778, 0.3964], ["Si", 0.8741, 0.6389, 0.3927], ["Si", 0.0027, 0.2488, 0.3495], ["Ge", 0.2516, 0.0057, 0.35], ["Si", 0.0014, 0.7502, 0.3475], ["Ge", 0.2529, 0.5022, 0.3489], ["Si", 0.5069, 0.2544, 0.3509], ["Ge", 0.7503, 0.0046, 0.3501], ["Si", 0.5065, 0.7517, 0.3491], ["Ge", 0.7457, 0.4997, 0.3516], ["Si", 0.1236, 0.1264, 0.3052], ["Si", 0.3764, 0.3736, 0.3052], ["Si", 0.1236, 0.6264, 0.3052], ["Si", 0.3764, 0.8736, 0.3052], ["Si", 0.6236, 0.1264, 0.3052], ["Si", 0.8764, 0.3736, 0.3052], ["Si", 0.6236, 0.6264, 0.3052], ["Si", 0.8764, 0.8736, 0.3052], ["Si", 0.9986, 0.0014, 0.2626], ["Si", 0.2514, 0.2486, 0.2626], ["Si", 0.9986, 0.5014, 0.2626], ["Si", 0.2514, 0.7486, 0.2626], ["Si", 0.4986, 0.0014, 0.2626], ["Si", 0.7514, 0.2486, 0.2626], ["Si", 0.4986, 0.5014, 0.2626], ["Si", 0.7514, 0.7486, 0.2626], ["Ge", 0.1236, 0.3736, 0.219], ["Si", 0.3764, 0.1264, 0.219], ["Ge", 0.1236, 0.8736, 0.219], ["Si", 0.3764, 0.6264, 0.219], ["Ge", 0.6236, 0.3736, 0.219], ["Si", 0.8764, 0.1264, 0.219], ["Ge", 0.6236, 0.8736, 0.219], ["Si", 0.8764, 0.6264, 0.219], ["Si", 0.9986, 0.2486, 0.1744], ["Ge", 0.2514, 0.0014, 0.1744], ["Si", 0.9986, 0.7486, 0.1744], ["Ge", 0.2514, 0.5014, 0.1744], ["Si", 0.4986, 0.2486, 0.1744], ["Ge", 0.7514, 0.0014, 0.1744], ["Si", 0.4986, 0.7486, 0.1744], ["Ge", 0.7514, 0.5014, 0.1744], ["Si", 0.1236, 0.1264, 0.1308], ["Si", 0.3764, 0.3736, 0.1308], ["Si", 0.1236, 0.6264, 0.1308], ["Si", 0.3764, 0.8736, 0.1308], ["Si", 0.6236, 0.1264, 0.1308], ["Si", 0.8764, 0.3736, 0.1308], ["Si", 0.6236, 0.6264, 0.1308], ["Si", 0.8764, 0.8736, 0.1308], ["Si", 0.0018, 0.0027, 0.0861], ["Si", 0.2504, 0.2468, 0.087], ["Si", 0.9978, 0.5048, 0.0876], ["Si", 0.2451, 0.7512, 0.0865], ["Si", 0.4938, 0.0091, 0.0892], ["Si", 0.7478, 0.2499, 0.0877], ["Si", 0.4983, 0.5026, 0.0868], ["Si", 0.7497, 0.7482, 0.0889], ["Ge", 0.1197, 0.3721, 0.0455], ["Si", 0.3761, 0.1267, 0.0412], ["Ge", 0.1209, 0.8738, 0.0386], ["Si", 0.3727, 0.6298, 0.0441], ["Ge", 0.6154, 0.3657, 0.0424], ["Si", 0.8777, 0.1337, 0.0444], ["Ge", 0.6159, 0.876, 0.0504], ["Si", 0.8747, 0.6307, 0.0435], ["Si", 0.9805, 0.2733, 0.9995], ["Ge", 0.2757, 0.9816, 0.993], ["Si", 0.9659, 0.7755, 0.9963], ["Ge", 0.2618, 0.4825, 0.001], ["Si", 0.472, 0.2684, 0.9947], ["Ge", 0.7588, 0.9849, 0.0069], ["Si", 0.4831, 0.7733, 0.0047], ["Ge", 0.7612, 0.4831, 0.0013], ["O", 0.5413, 0.4671, 0.7397], ["O", 0.0515, 0.8645, 0.7528], ["Ti", 0.778, 0.6005, 0.8476], ["Ti", 0.0154, 0.0227, 0.6878], ["O", 0.1086, 0.5668, 0.8762], ["O", 0.7233, 0.7188, 0.4806], ["O", 0.8716, 0.2353, 0.5918], ["O", 0.7295, 0.7679, 0.645], ["Ti", 0.2878, 0.5558, 0.6053], ["O", 0.1938, 0.5206, 0.9517], ["O", 0.1852, 0.1747, 0.7935], ["Ti", 0.0707, 0.5761, 0.8215], ["O", 0.9594, 0.9972, 0.81], ["O", 0.0169, 0.6749, 0.6998], ["O", 0.7517, 0.2092, 0.4858], ["O", 0.1594, 0.4882, 0.6333], ["O", 0.2202, 0.1931, 0.8758], ["O", 0.5184, 0.5802, 0.4856], ["O", 0.5559, 0.032, 0.8773], ["O", 0.173, 0.8849, 0.5257], ["Ca", 0.9857, 0.2719, 0.7637], ["O", 0.2505, 0.0414, 0.9414], ["Ti", 0.8476, 0.6867, 0.6804], ["O", 0.7199, 0.5255, 0.9499], ["Ti", 0.2783, 0.0713, 0.7606], ["O", 0.9852, 0.1618, 0.8743], ["O", 0.3662, 0.2427, 0.6287], ["O", 0.8826, 0.3848, 0.4472], ["O", 0.6931, 0.0359, 0.9595], ["O", 0.1463, 0.2186, 0.5562], ["O", 0.8919, 0.3842, 0.9826], ["O", 0.1064, 0.407, 0.8087], ["Ti", 0.5907, 0.7193, 0.5182], ["Ti", 0.8679, 0.0825, 0.8482], ["O", 0.4748, 0.8425, 0.8212], ["O", 0.5932, 0.3226, 0.6468], ["O", 0.0006, 0.7273, 0.9495], ["O", 0.008, 0.7972, 0.8527], ["O", 0.0324, 0.9647, 0.9148], ["O", 0.2558, 0.2004, 0.4849], ["O", 0.8632, 0.8776, 0.9838], ["O", 0.6306, 0.5442, 0.8714], ["O", 0.8374, 0.6817, 0.8922], ["O", 0.7129, 0.4607, 0.8034], ["Ti", 0.4457, 0.3825, 0.6395], ["Ti", 0.1634, 0.7986, 0.715], ["O", 0.0637, 0.0509, 0.4729], ["O", 0.8552, 0.4425, 0.8678], ["Ca", 0.5136, 0.8968, 0.7495], ["O", 0.5805, 0.702, 0.977], ["O", 0.9168, 0.6105, 0.8056], ["Ca", 0.3626, 0.2482, 0.5503], ["O", 0.6553, 0.889, 0.5383], ["Ti", 0.4836, 0.9808, 0.5483], ["Ti", 0.4428, 0.3099, 0.7396], ["Ti", 0.0864, 0.8791, 0.8109], ["O", 0.3478, 0.1678, 0.7205], ["Ca", 0.2043, 0.2563, 0.6765], ["O", 0.3677, 0.4006, 0.6946], ["O", 0.3195, 0.0455, 0.5439], ["Ti", 0.0187, 0.1675, 0.5893], ["O", 0.8576, 0.0899, 0.6826], ["Ca", 0.5183, 0.1, 0.6362], ["O", 0.3608, 0.8741, 0.4437], ["O", 0.0495, 0.2089, 0.9602], ["O", 0.4349, 0.5631, 0.9255], ["O", 0.3633, 0.3376, 0.788], ["Ti", 0.1652, 0.0723, 0.5211], ["Ti", 0.7504, 0.3282, 0.8477], ["Ti", 0.2817, 0.5479, 0.9004], ["Ti", 0.4057, 0.5974, 0.7218], ["O", 0.3678, 0.3672, 0.9847], ["O", 0.0166, 0.0307, 0.5586], ["Ca", 0.8492, 0.8028, 0.7724], ["O", 0.8031, 0.3677, 0.7259], ["O", 0.4104, 0.5763, 0.6437], ["Ti", 0.5765, 0.1389, 0.803], ["Ca", 0.492, 0.4738, 0.8242], ["O", 0.5831, 0.2753, 0.8387], ["Ca", 0.8014, 0.3084, 0.6562], ["O", 0.8701, 0.8604, 0.6993], ["O", 0.2307, 0.6882, 0.472], ["O", 0.898, 0.7825, 0.5772], ["O", 0.436, 0.797, 0.5255], ["O", 0.8829, 0.8863, 0.4525], ["O", 0.5772, 0.2158, 0.7516], ["Ti", 0.1031, 0.1189, 0.9145], ["Ti", 0.7487, 0.8198, 0.5845], ["O", 0.0731, 0.1204, 0.6426], ["Ti", 0.6267, 0.8658, 0.8515], ["O", 0.3827, 0.3862, 0.4576], ["O", 0.8927, 0.5332, 0.6557], ["Ti", 0.3313, 0.7513, 0.8168], ["O", 0.8026, 0.9382, 0.8766], ["O", 0.4969, 0.7211, 0.7093], ["O", 0.0597, 0.3858, 0.7067], ["O", 0.5904, 0.7763, 0.896], ["O", 0.0978, 0.1082, 0.7246], ["O", 0.3931, 0.6283, 0.7806], ["Ti", 0.0509, 0.5207, 0.6769], ["Ca", 0.5194, 0.7531, 0.6382], ["Ti", 0.6312, 0.1243, 0.9178], ["O", 0.3227, 0.6866, 0.8669], ["O", 0.3911, 0.8681, 0.9808], ["O", 0.4718, 0.9219, 0.6025], ["O", 0.6078, 0.9733, 0.6888], ["O", 0.7662, 0.6382, 0.7268], ["O", 0.2384, 0.9191, 0.825], ["Ca", 0.3522, 0.0211, 0.8738], ["O", 0.7552, 0.2023, 0.8908], ["Ca", 0.0803, 0.8522, 0.5903], ["O", 0.8214, 0.2193, 0.8115], ["Ti", 0.7563, 0.9534, 0.6682], ["O", 0.7526, 0.9814, 0.6106], ["Ca", 0.9569, 0.5273, 0.9251], ["Ti", 0.2283, 0.3048, 0.829], ["Ti", 0.2731, 0.7622, 0.5223], ["O", 0.1151, 0.8845, 0.6679], ["O", 0.6361, 0.6788, 0.5702], ["O", 0.5257, 0.2191, 0.95], ["O", 0.3134, 0.4244, 0.8641], ["Ti", 0.7121, 0.4809, 0.7469], ["O", 0.2328, 0.6878, 0.5737], ["O", 0.7093, 0.7456, 0.82], ["Ti", 0.9308, 0.8365, 0.9016], ["O", 0.6677, 0.9999, 0.8007], ["O", 0.2498, 0.6536, 0.7073], ["O", 0.546, 0.1278, 0.5644], ["Ca", 0.7473, 0.1094, 0.5456], ["O", 0.5102, 0.0197, 0.4852], ["O", 0.2898, 0.9069, 0.738], ["O", 0.1631, 0.705, 0.7979], ["O", 0.4198, 0.0728, 0.7945], ["Ti", 0.5893, 0.6209, 0.9237], ["O", 0.375, 0.4368, 0.5817]]}, "structure_after_r2scan": {"lattice_angstrom": [[10.99, 0.0, 0.0], [0.0, 10.99, 0.0], [0.0, 0.0, 31.505]], "sites_fractional": [["Si", 0.9811, 0.9832, 0.4359], ["Si", 0.2899, 0.2651, 0.441], ["Si", 0.9654, 0.4686, 0.4217], ["Si", 0.2695, 0.7595, 0.4269], ["Si", 0.4663, 0.9759, 0.4395], ["Si", 0.7768, 0.2625, 0.4413], ["Si", 0.474, 0.4933, 0.4428], ["Si", 0.775, 0.7806, 0.4387], ["Ge", 0.1353, 0.3636, 0.396], ["Si", 0.3836, 0.1281, 0.3939], ["Ge", 0.1181, 0.8726, 0.3922], ["Si", 0.3843, 0.6205, 0.39], ["Ge", 0.622, 0.3734, 0.4017], ["Si", 0.877, 0.1276, 0.3939], ["Ge", 0.6216, 0.8768, 0.3968], ["Si", 0.8727, 0.6378, 0.3927], ["Si", 0.0002, 0.2463, 0.3491], ["Ge", 0.2507, 0.0045, 0.3496], ["Si", 0.0001, 0.749, 0.3472], ["Ge", 0.25, 0.4995, 0.3486], ["Si", 0.5049, 0.2524, 0.3503], ["Ge", 0.7487, 0.0025, 0.3499], ["Si", 0.5055, 0.7504, 0.3487], ["Ge", 0.7446, 0.4976, 0.3513], ["Si", 0.1236, 0.1264, 0.3052], ["Si", 0.3764, 0.3736, 0.3052], ["Si", 0.1236, 0.6264, 0.3052], ["Si", 0.3764, 0.8736, 0.3052], ["Si", 0.6236, 0.1264, 0.3052], ["Si", 0.8764, 0.3736, 0.3052], ["Si", 0.6236, 0.6264, 0.3052], ["Si", 0.8764, 0.8736, 0.3052], ["Si", 0.9986, 0.0014, 0.2626], ["Si", 0.2514, 0.2486, 0.2626], ["Si", 0.9986, 0.5014, 0.2626], ["Si", 0.2514, 0.7486, 0.2626], ["Si", 0.4986, 0.0014, 0.2626], ["Si", 0.7514, 0.2486, 0.2626], ["Si", 0.4986, 0.5014, 0.2626], ["Si", 0.7514, 0.7486, 0.2626], ["Ge", 0.1236, 0.3736, 0.219], ["Si", 0.3764, 0.1264, 0.219], ["Ge", 0.1236, 0.8736, 0.219], ["Si", 0.3764, 0.6264, 0.219], ["Ge", 0.6236, 0.3736, 0.219], ["Si", 0.8764, 0.1264, 0.219], ["Ge", 0.6236, 0.8736, 0.219], ["Si", 0.8764, 0.6264, 0.219], ["Si", 0.9986, 0.2486, 0.1744], ["Ge", 0.2514, 0.0014, 0.1744], ["Si", 0.9986, 0.7486, 0.1744], ["Ge", 0.2514, 0.5014, 0.1744], ["Si", 0.4986, 0.2486, 0.1744], ["Ge", 0.7514, 0.0014, 0.1744], ["Si", 0.4986, 0.7486, 0.1744], ["Ge", 0.7514, 0.5014, 0.1744], ["Si", 0.1236, 0.1264, 0.1308], ["Si", 0.3764, 0.3736, 0.1308], ["Si", 0.1236, 0.6264, 0.1308], ["Si", 0.3764, 0.8736, 0.1308], ["Si", 0.6236, 0.1264, 0.1308], ["Si", 0.8764, 0.3736, 0.1308], ["Si", 0.6236, 0.6264, 0.1308], ["Si", 0.8764, 0.8736, 0.1308], ["Si", 0.9999, 0.003, 0.086], ["Si", 0.2535, 0.244, 0.0873], ["Si", 0.9979, 0.5049, 0.0879], ["Si", 0.2455, 0.7483, 0.0872], ["Si", 0.4982, 0.0055, 0.0888], ["Si", 0.7491, 0.2475, 0.0869], ["Si", 0.5005, 0.5002, 0.0871], ["Si", 0.7497, 0.7489, 0.0884], ["Ge", 0.1208, 0.3702, 0.0472], ["Si", 0.3813, 0.124, 0.041], ["Ge", 0.1174, 0.8696, 0.0403], ["Si", 0.3734, 0.6258, 0.0451], ["Ge", 0.6165, 0.364, 0.0416], ["Si", 0.8761, 0.1301, 0.0417], ["Ge", 0.6188, 0.8747, 0.0476], ["Si", 0.8736, 0.6301, 0.0429], ["Si", 0.985, 0.2736, 0.0002], ["Ge", 0.2758, 0.9724, 0.9985], ["Si", 0.9642, 0.7756, 0.9965], ["Ge", 0.2658, 0.4751, 0.0032], ["Si", 0.4773, 0.2639, 0.9933], ["Ge", 0.7557, 0.9854, 0.0013], ["Si", 0.4823, 0.7664, 0.0046], ["Ge", 0.763, 0.4807, 0.0016], ["O", 0.5313, 0.4481, 0.7477], ["O", 0.045, 0.8437, 0.758], ["Ti", 0.7827, 0.5866, 0.8458], ["Ti", 0.0328, 0.0319, 0.6812], ["O", 0.1115, 0.5475, 0.8782], ["O", 0.7169, 0.716, 0.4798], ["O", 0.8648, 0.2288, 0.5889], ["O", 0.7324, 0.7452, 0.6443], ["Ti", 0.2782, 0.5442, 0.6015], ["O", 0.1959, 0.5139, 0.9541], ["O", 0.1863, 0.1469, 0.7965], ["Ti", 0.0779, 0.5461, 0.8231], ["O", 0.9831, 0.9885, 0.818], ["O", 0.0042, 0.6741, 0.6994], ["O", 0.7463, 0.2021, 0.4852], ["O", 0.1595, 0.4743, 0.6342], ["O", 0.2607, 0.1527, 0.88], ["O", 0.5132, 0.5717, 0.4845], ["O", 0.5578, 0.024, 0.8724], ["O", 0.1681, 0.8782, 0.5228], ["Ca", 0.991, 0.2592, 0.7629], ["O", 0.2361, 0.0179, 0.9461], ["Ti", 0.8322, 0.6632, 0.687], ["O", 0.7198, 0.518, 0.9495], ["Ti", 0.2769, 0.0606, 0.7578], ["O", 0.0478, 0.2013, 0.8691], ["O", 0.3726, 0.2399, 0.6305], ["O", 0.8747, 0.3815, 0.4475], ["O", 0.6849, 0.0282, 0.9528], ["O", 0.1401, 0.2209, 0.5517], ["O", 0.8953, 0.3838, 0.9831], ["O", 0.1063, 0.3831, 0.8098], ["Ti", 0.5832, 0.7089, 0.5166], ["Ti", 0.9212, 0.0837, 0.8602], ["O", 0.4802, 0.8179, 0.8215], ["O", 0.5962, 0.3466, 0.6455], ["O", 0.0067, 0.7269, 0.9505], ["O", 0.0243, 0.793, 0.8638], ["O", 0.0047, 0.0053, 0.9077], ["O", 0.257, 0.1894, 0.4829], ["O", 0.8625, 0.8756, 0.9786], ["O", 0.6298, 0.5451, 0.8685], ["O", 0.8367, 0.6768, 0.8931], ["O", 0.7278, 0.432, 0.8054], ["Ti", 0.4434, 0.3852, 0.6399], ["Ti", 0.1465, 0.7872, 0.7167], ["O", 0.0523, 0.048, 0.4744], ["O", 0.8533, 0.4338, 0.8734], ["Ca", 0.5089, 0.877, 0.7499], ["O", 0.5726, 0.6913, 0.9753], ["O", 0.926, 0.5913, 0.8107], ["Ca", 0.3653, 0.2397, 0.5486], ["O", 0.6469, 0.8817, 0.5387], ["Ti", 0.4782, 0.9697, 0.5485], ["Ti", 0.4409, 0.2955, 0.7461], ["Ti", 0.0974, 0.8508, 0.8166], ["O", 0.3539, 0.1613, 0.7195], ["Ca", 0.2108, 0.2659, 0.6778], ["O", 0.372, 0.401, 0.6974], ["O", 0.3131, 0.0393, 0.5453], ["Ti", 0.0166, 0.1713, 0.5861], ["O", 0.8692, 0.0393, 0.686], ["Ca", 0.5105, 0.0828, 0.6369], ["O", 0.3573, 0.8717, 0.4433], ["O", 0.0637, 0.2203, 0.9607], ["O", 0.4424, 0.5329, 0.9246], ["O", 0.3593, 0.3088, 0.7941], ["Ti", 0.163, 0.0688, 0.5199], ["Ti", 0.7707, 0.3085, 0.8497], ["Ti", 0.2826, 0.5262, 0.9027], ["Ti", 0.3924, 0.576, 0.7262], ["O", 0.3659, 0.3567, 0.9848], ["O", 0.0216, 0.0254, 0.5615], ["Ca", 0.8384, 0.8673, 0.7814], ["O", 0.8008, 0.3237, 0.7231], ["O", 0.3971, 0.5726, 0.6396], ["Ti", 0.5686, 0.1105, 0.8096], ["Ca", 0.4908, 0.4387, 0.8316], ["O", 0.6038, 0.2478, 0.8506], ["Ca", 0.8016, 0.3327, 0.6494], ["O", 0.8139, 0.8156, 0.7135], ["O", 0.2267, 0.6825, 0.4693], ["O", 0.8884, 0.775, 0.5702], ["O", 0.4293, 0.7886, 0.5244], ["O", 0.8767, 0.884, 0.452], ["O", 0.581, 0.2175, 0.7631], ["Ti", 0.1216, 0.1239, 0.9169], ["Ti", 0.7414, 0.807, 0.5832], ["O", 0.0743, 0.1459, 0.6409], ["Ti", 0.6304, 0.8487, 0.8522], ["O", 0.3759, 0.3825, 0.4562], ["O", 0.9019, 0.516, 0.6567], ["Ti", 0.3354, 0.7279, 0.8213], ["O", 0.8035, 0.9218, 0.8728], ["O", 0.4837, 0.6976, 0.7109], ["O", 0.068, 0.3897, 0.7111], ["O", 0.5852, 0.769, 0.8972], ["O", 0.1106, 0.1076, 0.7228], ["O", 0.3839, 0.6022, 0.7845], ["Ti", 0.0573, 0.5196, 0.6792], ["Ca", 0.5152, 0.7405, 0.6397], ["Ti", 0.6361, 0.129, 0.9114], ["O", 0.3265, 0.6711, 0.8728], ["O", 0.3895, 0.8616, 0.9804], ["O", 0.4622, 0.9077, 0.6025], ["O", 0.5988, 0.9519, 0.6873], ["O", 0.7479, 0.5747, 0.7239], ["O", 0.2493, 0.8906, 0.8306], ["Ca", 0.359, 0.9663, 0.8874], ["O", 0.7902, 0.1801, 0.8945], ["Ca", 0.0697, 0.8378, 0.5862], ["O", 0.8568, 0.2036, 0.8173], ["Ti", 0.7496, 0.9197, 0.6708], ["O", 0.7464, 0.9605, 0.6129], ["Ca", 0.9627, 0.5251, 0.9274], ["Ti", 0.2148, 0.2653, 0.8366], ["Ti", 0.2664, 0.7542, 0.5198], ["O", 0.102, 0.881, 0.6675], ["O", 0.6271, 0.6689, 0.5691], ["O", 0.5359, 0.2208, 0.9481], ["O", 0.3038, 0.3979, 0.8679], ["Ti", 0.7037, 0.428, 0.7482], ["O", 0.2194, 0.6759, 0.5699], ["O", 0.7198, 0.7358, 0.8202], ["Ti", 0.913, 0.8236, 0.9036], ["O", 0.6605, 0.981, 0.7956], ["O", 0.232, 0.6392, 0.7109], ["O", 0.5424, 0.1152, 0.5661], ["Ca", 0.7412, 0.0981, 0.5441], ["O", 0.5023, 0.0155, 0.4864], ["O", 0.2775, 0.8979, 0.7365], ["O", 0.1655, 0.6863, 0.8035], ["O", 0.4217, 0.0485, 0.7904], ["Ti", 0.5894, 0.6064, 0.9234], ["O", 0.3676, 0.426, 0.5794]]}, "definitions": "The barrier for holes is the channel's valence edge less the insulator's, and that for electrons is the insulator's conduction edge less the channel's. By our own rule, the glass's valence edge passes over one filled level for every 20 anions, which in oxides usually puts it 0.2 to 0.7 eV under the highest, and with nitrogen can put it further. Its conduction edge passes over up to as many empty levels that are spread over fewer than ten atoms.", "run_times": ["r²SCAN and HSE06 on the channel's crystal in our DFT code (8 atoms): 120 s on 16 vCPUs (Intel Xeon).", "melt, quench and vibrations of the glass with PET-MAD, 6 runs (108 atoms): 1,785 to 2,761 s each on 4 vCPUs (AMD EPYC).", "r²SCAN relaxation of the glass in our DFT code, 6 runs (108 atoms): 298 to 961 s each on 16 vCPUs (Intel Xeon).", "levels of the glass in our DFT code, once with HSE06 and twice with dielectric-dependent PBE0, 6 runs (108 atoms): 415 to 753 s each on 16 vCPUs (Intel Xeon).", "melt and quench of the insulator on the channel with PET-MAD, 10 runs (223 atoms): 451 to 1,627 s each on 16 vCPUs (AMD EPYC, Intel Xeon).", "r²SCAN relaxation of the stack in our DFT code, 10 runs (223 atoms): 188 to 380 s each on 16 vCPUs (AMD EPYC, Intel Xeon)."]}